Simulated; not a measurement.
{"formula": "GaSb", "space_group": "F-43m", "property": "cell", "units": {"volume": "Å³ per atom", "a": "Å"}, "notes": ["A calculated cell leaves out zero-point and thermal expansion, unless its method names them.", "The starting structure is a calculated one from the Materials Project, with 2 atoms in the primitive cell.", "A method without structure_from relaxed the crystal itself. Its time sums all of its runs on this crystal, with any search of magnetic orders. A method with structure_from starts from that ground state, whose runs its time leaves out, and so does one with relaxed_again_from, which then relaxes the crystal by its own method. Runs on elements and free atoms, which many crystals share, are mostly left out too. Machines differ, so like runs' times can differ severalfold. K-points are counted before symmetry."], "calculated": {"learned potentials": [{"method": "MACE-MPA-0 (a learned potential that was trained on PBE), at its own relaxed structure and not DFT's", "program": "UPET 0.3.1; MACE 0.3.16; ASE 3.30", "calculation": "a look by learned potentials", "values": {"volume": 29.83}, "vCPU_hours": 0.12, "longest_run": "The learned potentials MACE-MPA-0, PET-MAD, PET-OMat and PET-OMATPES, relaxation in each (2 atoms): 23 s on 4 vCPUs (AMD EPYC)", "time_is_shared_with": ["PET-MAD", "PET-OMATPES", "PET-OMat"]}, {"method": "PET-MAD (a learned potential that was trained on r²SCAN), at its own relaxed structure and not DFT's", "program": "UPET 0.3.1; MACE 0.3.16; ASE 3.30", "calculation": "a look by learned potentials", "values": {"volume": 28.9}, "vCPU_hours": 0.12, "longest_run": "The learned potentials MACE-MPA-0, PET-MAD, PET-OMat and PET-OMATPES, relaxation in each (2 atoms): 23 s on 4 vCPUs (AMD EPYC)", "time_is_shared_with": ["PET-OMATPES", "PET-OMat", "MACE-MPA-0"]}, {"method": "PET-OMat (a learned potential that was trained on PBE), at its own relaxed structure and not DFT's", "program": "UPET 0.3.1; MACE 0.3.16; ASE 3.30", "calculation": "a look by learned potentials", "values": {"volume": 30.01}, "vCPU_hours": 0.12, "longest_run": "The learned potentials MACE-MPA-0, PET-MAD, PET-OMat and PET-OMATPES, relaxation in each (2 atoms): 23 s on 4 vCPUs (AMD EPYC)", "time_is_shared_with": ["PET-MAD", "PET-OMATPES", "MACE-MPA-0"]}, {"method": "PET-OMATPES (a learned potential that was trained on r²SCAN), at its own relaxed structure and not DFT's", "program": "UPET 0.3.1; MACE 0.3.16; ASE 3.30", "calculation": "a look by learned potentials", "values": {"volume": 28.79}, "vCPU_hours": 0.12, "longest_run": "The learned potentials MACE-MPA-0, PET-MAD, PET-OMat and PET-OMATPES, relaxation in each (2 atoms): 23 s on 4 vCPUs (AMD EPYC)", "time_is_shared_with": ["PET-MAD", "PET-OMat", "MACE-MPA-0"]}], "the local density approximation": [{"method": "LDA", "program": "our DFT code", "values": {"volume": 27.66, "a": 6.049}, "vCPU_hours": 0.08, "longest_run": "Our DFT code, LDA relaxation (2 atoms, 12×12×12 k-mesh, 3 steps): 28 s on 4 vCPUs (Intel Xeon)"}], "GGAs": [{"method": "AM05", "program": "VASP 6.6.1", "values": {"volume": 28.74, "a": 6.126}}, {"method": "BLYP", "program": "our DFT code", "values": {"volume": 32.05, "a": 6.353}, "vCPU_hours": 0.11, "longest_run": "Our DFT code, BLYP relaxation (2 atoms, 12×12×12 k-mesh, 5 steps): 40 s on 4 vCPUs (Intel Xeon)"}, {"method": "PBE", "program": "VASP 6.6.1", "values": {"volume": 30.01, "a": 6.215}}, {"method": "PBE", "program": "our DFT code", "values": {"volume": 29.99, "a": 6.213}, "vCPU_hours": 0.05, "longest_run": "Our DFT code, PBE relaxation (2 atoms, 12×12×12 k-mesh, 5 steps): 16 s on 4 vCPUs (Intel Xeon)"}, {"method": "PBEsol", "program": "our DFT code", "values": {"volume": 28.53, "a": 6.111}, "vCPU_hours": 0.082, "longest_run": "Our DFT code, PBEsol relaxation (2 atoms, 12×12×12 k-mesh, 4 steps): 34 s on 4 vCPUs (Intel Xeon)"}, {"method": "PBEsol", "program": "VASP 6.6.1", "values": {"volume": 28.55, "a": 6.113}}, {"method": "revPBE", "program": "our DFT code", "values": {"volume": 30.73, "a": 6.264}, "vCPU_hours": 0.099, "longest_run": "Our DFT code, revPBE relaxation (2 atoms, 12×12×12 k-mesh, 5 steps): 47 s on 4 vCPUs (Intel Xeon)"}, {"method": "RPBE", "program": "our DFT code", "values": {"volume": 31.02, "a": 6.284}, "vCPU_hours": 0.1, "longest_run": "Our DFT code, RPBE relaxation (2 atoms, 15×15×15 k-mesh, 4 steps): 48 s on 4 vCPUs (Intel Xeon)"}, {"method": "PBEsol, at 300 K with vibrations, on the crystal relaxed again in that", "program": "Our DFT code; the learned potential PET-OMAD; the learned potential PET-MAD; the learned potential PET-OMat", "relaxed_again_from": "r²SCAN+rVV10", "calculation": "quasi-harmonic phonons", "notes": ["Learned potentials only chose its wavevectors and screened its stability."], "values": {"volume": 28.73}, "details": {"volume": "and 28.53 without them"}, "vCPU_hours": 3.4, "longest_run": "Our DFT code, PBEsol single point (12 atoms, 100 k-points): 3.2 min on 4 vCPUs (Intel Xeon)"}], "GGAs with dispersion forces": [{"method": "BEEF-vdW", "program": "VASP 6.6.1", "values": {"volume": 30.84, "a": 6.272}}, {"method": "optB86b-vdW", "program": "VASP 6.6.1", "values": {"volume": 29.27, "a": 6.164}}, {"method": "optB88-vdW", "program": "VASP 6.6.1", "values": {"volume": 29.84, "a": 6.203}}, {"method": "PBE+D3", "program": "our DFT code", "values": {"volume": 28.78, "a": 6.129}, "vCPU_hours": 0.044, "longest_run": "Our DFT code, PBE+D3 relaxation (2 atoms, 12×12×12 k-mesh, 4 steps): 12 s on 4 vCPUs (Intel Xeon)"}, {"method": "rev-vdW-DF2", "program": "VASP 6.6.1", "values": {"volume": 29.48, "a": 6.178}}, {"method": "revPBE+D3", "program": "our DFT code", "values": {"volume": 28.4, "a": 6.102}, "vCPU_hours": 0.038, "longest_run": "Our DFT code, revPBE+D3 relaxation (2 atoms, 12×12×12 k-mesh, 4 steps): 14 s on 4 vCPUs (Intel Xeon)"}, {"method": "rVV10", "program": "VASP 6.6.1", "values": {"volume": 30.5, "a": 6.249}}, {"method": "vdW-DF-cx", "program": "VASP 6.6.1", "values": {"volume": 28.81, "a": 6.131}}, {"method": "vdW-DF2", "program": "VASP 6.6.1", "values": {"volume": 33.13, "a": 6.424}}, {"method": "vdW-DF3-opt2", "program": "VASP 6.6.1", "values": {"volume": 29.34, "a": 6.168}}], "meta-GGAs": [{"method": "LAK", "program": "VASP 6.6.1", "values": {"volume": 30.78, "a": 6.268}}, {"method": "MS2", "program": "VASP 6.6.1", "values": {"volume": 28.57, "a": 6.114}}, {"method": "OFR2", "program": "VASP 6.6.1", "values": {"volume": 28.19, "a": 6.087}}, {"method": "revTPSS", "program": "VASP 6.6.1", "values": {"volume": 28.78, "a": 6.129}}, {"method": "r²SCAN", "program": "our DFT code", "values": {"volume": 28.81, "a": 6.131}, "vCPU_hours": 0.033, "longest_run": "Our DFT code, r²SCAN single point (2 atoms, 6×6×6 k-mesh, spin-polarised): 10 s on 4 vCPUs (Intel Xeon)"}, {"method": "r²SCAN", "program": "VASP 6.6.1", "values": {"volume": 28.83, "a": 6.133}}, {"method": "r²SCAN", "program": "ABINIT 10.8.3", "values": {"volume": 28.79, "a": 6.13}}, {"method": "r²SCAN+D3", "program": "our DFT code", "values": {"volume": 28.37, "a": 6.1}, "vCPU_hours": 0.031, "longest_run": "Our DFT code, r²SCAN+D3 single point (2 atoms, 6×6×6 k-mesh, spin-polarised): 10 s on 4 vCPUs (Intel Xeon)"}, {"method": "r²SCAN+D4", "program": "our DFT code", "values": {"volume": 28.44, "a": 6.105}, "vCPU_hours": 0.028, "longest_run": "Our DFT code, r²SCAN+D4 relaxation (2 atoms, 7×7×7 k-mesh, 4 steps): 9 s on 4 vCPUs (Intel Xeon)"}, {"method": "r²SCAN+rVV10", "program": "our DFT code", "values": {"volume": 28.43, "a": 6.104}, "vCPU_hours": 0.046, "longest_run": "Our DFT code, r²SCAN+rVV10 single point with band energies (2 atoms, 7×7×7 k-mesh, bands at 83 k-points): 14 s on 4 vCPUs (Intel Xeon)"}, {"method": "r²SCAN-L", "program": "VASP 6.6.1", "values": {"volume": 29.09, "a": 6.151}}, {"method": "SCAN", "program": "VASP 6.6.1", "values": {"volume": 28.63, "a": 6.119}}, {"method": "r²SCAN+rVV10, at 300 K with vibrations", "program": "Our DFT code; the learned potential PET-OMAD; the learned potential PET-MAD; the learned potential PET-OMat", "structure_from": "r²SCAN+rVV10", "calculation": "quasi-harmonic phonons", "notes": ["Learned potentials only chose its wavevectors and screened its stability."], "values": {"volume": 28.62}, "details": {"volume": "and 28.43 without them"}, "vCPU_hours": 13, "longest_run": "Our DFT code, r²SCAN+rVV10 single point (12 atoms, 160 k-points): 3.6 min on 16 vCPUs (Intel Xeon)"}], "hybrid functionals": [{"method": "B3LYP", "program": "our DFT code", "values": {"volume": 30.42, "a": 6.243}, "vCPU_hours": 1.0, "longest_run": "Our DFT code, B3LYP relaxation (2 atoms, 5×5×5 k-mesh, 4 steps): 57 s on 16 vCPUs (Intel Xeon)"}, {"method": "HSE06", "program": "our DFT code", "values": {"volume": 28.94, "a": 6.14}, "vCPU_hours": 0.16, "longest_run": "Our DFT code, HSE06 relaxation (2 atoms, 5×5×5 k-mesh, 4 steps): 17 s on 16 vCPUs (Intel Xeon)"}, {"method": "HSE06", "program": "VASP 6.6.1", "values": {"volume": 29.06, "a": 6.149}}, {"method": "HSE06+D3", "program": "our DFT code", "values": {"volume": 27.67, "a": 6.049}, "vCPU_hours": 0.15, "longest_run": "Our DFT code, HSE06 single point with band energies (2 atoms, 7×7×7 k-mesh, bands at 4 k-points): 13 s on 16 vCPUs (Intel Xeon)"}, {"method": "HSEsol", "program": "our DFT code", "values": {"volume": 28.08, "a": 6.079}, "vCPU_hours": 0.25, "longest_run": "Our DFT code, HSEsol relaxation (2 atoms, 5×5×5 k-mesh, 4 steps): 37 s on 16 vCPUs (Intel Xeon)"}, {"method": "PBE0", "program": "our DFT code", "values": {"volume": 28.81, "a": 6.131}, "vCPU_hours": 0.089, "longest_run": "Our DFT code, r²SCAN single point (2 atoms, 6×6×6 k-mesh, spin-polarised): 10 s on 4 vCPUs (Intel Xeon)"}, {"method": "r²SCAN0", "program": "our DFT code", "values": {"volume": 28.32, "a": 6.096}, "vCPU_hours": 0.29, "longest_run": "Our DFT code, r²SCAN0 relaxation (2 atoms, 5×5×5 k-mesh, 4 steps): 39 s on 16 vCPUs (Intel Xeon)"}, {"method": "r²SCANh", "program": "our DFT code", "values": {"volume": 28.61, "a": 6.117}, "vCPU_hours": 0.18, "longest_run": "Our DFT code, r²SCANh single point with band energies (2 atoms, 7×7×7 k-mesh, bands at 4 k-points): 15 s on 16 vCPUs (Intel Xeon)"}], "quantum Monte Carlo and coupled clusters": [{"method": "AFQMC", "program": "Our DFT code; VASP 6.6.1", "structure_from": "r²SCAN+rVV10", "calculation": "AFQMC on the volume", "qualified_as": {"volume": "in a supercell of 8 atoms, carried to the infinite crystal by the RPA"}, "uncertainty_of_the_calculation": {"volume": 0.3}, "notes": ["Our DFT code calculated the energy by auxiliary-field quantum Monte Carlo (AFQMC) at 25.73, 28.43 and 31.42 Å³ per atom, in a supercell of 8 atoms at one k-point, with a basis made from PBEsol's orbitals. VASP carried it to the infinite crystal by the random-phase approximation (RPA) on Hartree–Fock orbitals."], "values": {"volume": 28.02}}]}}